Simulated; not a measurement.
{"formula": "Pd6Au5Al", "space_group": "Cmmm", "property": "relaxed structure and formation energy", "method": {"name": "r²SCAN", "program": "dft", "known_error": "On alloys and other crystals with few anions or none in our tests, it missed measured formation enthalpies by 0.05 eV per atom and volumes by 1.5% on average. Its competing phases and elements may have used any of our builds. Put on one zero, their energies agreed within 0.13 meV per atom in nine of ten, but about one magnetic run in fifty ended in another state."}, "notes": ["The values with spin–orbit coupling rest on a further run, with no atom moved. All the others leave it out.", "The hull is built from a list of measured and predicted phases of these elements, in the same method. Most of those were relaxed by a learned potential and then loosely by DFT, which in a few left the potential's cell as it was.", "In our tests the cohesive energies of 22 transition metals missed by 0.4 eV per atom on average, and a compound carries its elements' errors in proportion.", "The states at the Fermi level are averaged over about 0.1 eV.", "A label such as Pd1 counts that element's sites, in the structure's order.", "The formation energy is relative to fcc Pd (ferromagnetic in r²SCAN, unlike the real metal; the moments lower that metal by about 10 meV per Pd atom), fcc Au and fcc Al."], "structure": {"cell": {"a": 4.275, "b": 12.808, "c": 6.98}, "sites": [["Pd", "4k", 0, 0, 0.2722], ["Pd", "8n", 0, 0.3418, 0.258], ["Au", "2b", 0.5, 0, 0], ["Au", "4i", 0, 0.1669, 0], ["Au", "4j", 0, 0.1722, 0.5], ["Al", "2c", 0.5, 0, 0.5]], "relaxed_in": "r²SCAN", "before_relaxation": {"source": "a guess, made by putting other elements into a known structure and scaling its cell", "space_group": "Cmmm", "cell": {"a": 4.472, "b": 13.437, "c": 6.436}, "sites": [["Pd", "4k", 0, 0, 0.2345], ["Pd", "8n", 0, 0.3285, 0.241], ["Au", "2b", 0.5, 0, 0], ["Au", "4i", 0, 0.1654, 0], ["Au", "4j", 0, 0.17, 0.5], ["Al", "2c", 0.5, 0, 0.5]]}}, "values": {"formation_energy_eV_per_atom": -0.283, "energy_above_hull_meV_per_atom": 7, "cohesive_energy_eV_per_atom": 4.06, "band_gap_eV": 0.0, "states_at_fermi_level_per_eV_per_atom": 0.27, "unenhanced_sommerfeld_coefficient_mJ_per_K2_per_mol_of_atoms": 0.65, "density_g_per_cm3": 14.34, "volume_Å3_per_atom": 15.92, "magnetic_order": "none", "formation_energy_with_spin_orbit_eV_per_atom": -0.287, "band_gap_with_spin_orbit_eV": 0.0, "states_at_fermi_level_with_spin_orbit_per_eV_per_atom": 0.3, "dimensions_of_bonding": 3, "is_polar": false, "nearest_neighbours_Å": {"Pd–Al": 2.64, "Pd–Au": 2.71}, "neighbours": {"Pd1": "2 Al at 2.66 Å, 6 Au (2 at 2.72 and 4 at 2.86 Å) and 4 Pd at 2.95 Å", "Pd2": "1 Al at 2.64 Å, 7 Au at 2.71 to 2.87 Å and 4 Pd (2 at 2.95 and 2 at 3.18 Å)", "Au1": "8 Pd (4 at 2.71 and 4 at 2.86 Å) and 4 Au at 3.02 Å [cuboctahedron]", "Au2": "8 Pd (4 at 2.80, 2 at 2.86 and 2 at 2.87 Å) and 4 Au at 3.02 Å [cuboctahedron]", "Au3": "8 Pd (2 at 2.72, 4 at 2.73 and 2 at 2.75 Å), 2 Au at 2.92 Å and 2 Al at 3.07 Å", "Al": "8 Pd (4 at 2.64 and 4 at 2.66 Å) and 4 Au at 3.07 Å"}, "lowest_mixture_of_other_formulas": [{"formula": "Pd4Au7", "space_group": "P-1", "share_of_atoms": 0.489, "formation_energy_eV_per_atom": -0.107, "structure_is_by_analogy": true}, {"formula": "Pd13Al5", "space_group": "C2/m", "share_of_atoms": 0.3, "formation_energy_eV_per_atom": -0.714, "structure_is_by_analogy": true}, {"formula": "PdAu", "space_group": "I4_1/amd", "share_of_atoms": 0.211, "formation_energy_eV_per_atom": -0.111, "structure_is_from": "our own calculations"}], "energy_above_that_mixture_meV_per_atom": 7}, "notes_on_the_results": {"notes": ["DFT reaches this structure both by itself and after a learned potential has taken the relaxation's first steps. No distortion of lower symmetry was looked for, except any that an order of spins or orbitals brings, so the crystal may be unstable against one.", "Another structure of this formula, one from Alexandria in space group Immm, lies 7 meV per atom below the crystal. That structure has a formation energy of −0.290 eV per atom and 15.9 Å³ per atom, and is listed with 12 atoms in its primitive cell. On its own mesh of k-points, that structure's gap is zero in r²SCAN.", "No lower state came from starting with parallel spins."]}, "run_times": {"relaxation_and_ground_state": ["The learned potential PET-MAD, first guess at the structure, which DFT may not use (12 atoms): 8 s on 4 vCPUs (AMD EPYC).", "r²SCAN single point, 5 runs (12 atoms): from 16 s (162 k-points, light settings) to 28 s (162 k-points, spin-polarised, light settings) on 4 vCPUs (Intel Xeon), summing to 2.0 min.", "r²SCAN single point (12 atoms, 480 k-points): 18 s on 16 vCPUs (Intel Xeon).", "r²SCAN relaxation, 5 runs (12 atoms): from 9 s (192 k-points, 2 steps) to 27 s (216 k-points, 9 steps) on 16 vCPUs (Intel Xeon), summing to 92 s.", "r²SCAN relaxation (12 atoms, 72 k-points, 5 steps): 27 s on 4 vCPUs (Intel Xeon).", "r²SCAN single point with band energies (12 atoms, 216 k-points, bands at 214 k-points): 25 s on 16 vCPUs (Intel Xeon).", "r²SCAN single point with density of states (12 atoms, 144 k-points, 1,152-point k-mesh for the density of states): 21 s on 16 vCPUs (Intel Xeon).", "r²SCAN+SOC single point with density of states (12 atoms, 144 k-points, 1,152-point k-mesh for the density of states): 58 s on 16 vCPUs (Intel Xeon).", "Together these used 67 vCPU-minutes."]}}